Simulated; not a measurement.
{"formula": "SnO2", "space_group": "Pbcn", "property": "point defect", "of": {"defect": "O vacancy"}, "method": {"name": "DD-RSH-CAM supercell at one k-point, with the atoms held where r²SCAN left them after a search in PBEsol, and corrected for its size", "program": "VASP 6.6.1, with our DFT code for the band gap and the permittivities, and pydefect 0.10.1 for the correction", "known_error": "Seven anion vacancies' levels were 0.2 eV from measured ones on average."}, "notes": ["Charges from +2 to 0 were calculated, in a supercell of 96 atoms whose images lie 11.1 Å apart. There, at one mean-value k-point, away from Γ, VASP relaxed seven defect structures with PBEsol, and then, with r²SCAN, the best at each charge that the defect held. A relaxation stops, often at its first step in the second functional, once it is predicted to gain under 4 meV more in the first or 8 meV in the second, and that gain is counted. One that runs out of steps may have up to 50 meV left. The size correction (after Kumagai and Oba) uses a static permittivity of 11.4 to 12.0 by axis.", "In our tests on nine oxides of Zn, Cd or main-group metals, DD-RSH-CAM's gap was always wider than the measured one, by 0.7 eV on average. So this gap may be too wide, and levels may lie nearer one edge or both than is given.", "The remaining notes are on the crystal's structure and ground state.", "The gap of an oxide of Zn, Cd, In or tetravalent Sn in r²SCAN is often half the real one."], "caution": "Some of these results are doubtful; see the notes after them.", "values": {"host_band_gap_eV": 4.32, "stable_charges": null, "transition_levels": [{"charges": "+2/0", "above_valence_band_eV": null, "below_conduction_band_eV": null}]}, "structure": {"cell": {"a": 4.731, "b": 5.745, "c": 5.239}, "sites": [["Sn", "4c", 0, 0.1651, 0.25], ["O", "8d", 0.2298, 0.1077, 0.5789]], "relaxed_in": "r²SCAN", "starting_structure": "a calculated one from the Open Quantum Materials Database"}, "ground_state": {"method": "r²SCAN", "program": "our DFT code", "energy_above_hull_meV_per_atom": 17, "magnetic_order": "none"}, "notes_on_the_results": {"notes": ["VASP then ran DD-RSH-CAM on two of the defect's structures and on the perfect cell, with the atoms held. Those are the states that were stable in r²SCAN or might become so, and the hybrid hasn't tested any other charge. The valence-band top is the perfect cell's highest level, moved by r²SCAN's step from its k-point to the true top, and the gap of 4.3 eV is DD-RSH-CAM's by our DFT code. These values leave out spin–orbit coupling, which hardly changes the ground state's gap. DD-RSH-CAM's share of exact exchange falls from 100% at short range to 24% at long range, which is the inverse of the crystal's electronic permittivity, and is half way between at 0.3 Å.", "As the Fermi level rises through the gap, the defect's charge seems to go from +2 to 0. (+2/0) isn't settled: at a charge of +1, the search for a trapped electron found only one that has at most a quarter of its orbital on any one atom, and whose depth this method can't give. Such a carrier can still be a small polaron that one atom shares with its neighbours. By r²SCAN or r²SCAN+rVV10, with the self-interaction taken out, most that we examined had over two thirds of their orbital on seven atoms. Whatever that state's energy, the charges +2 and 0 cross 3.58 eV above the valence-band top and 0.73 eV below the conduction-band bottom. The charge of 0 may not be stable at all, since the state at a charge of +1 may lie lower. No negative state was found to be stable in the gap.", "Counting from the valence-band top, the study from r²SCAN's energies, in HSE06's gap of 3.1 eV, has (+2/0) unsettled at 2.58 eV. Not all of that study's levels are settled.", "At a charge of +2, its 3 nearest Sn (at first 2.04 to 2.11 Å away) move about 0.25 Å outwards. At a charge of 0, its 3 nearest Sn (at first 2.04 to 2.11 Å away) move by up to 0.1 Å outwards and 0.2 Å inwards.", "At a charge of +2, DD-RSH-CAM leaves a force of 0.8 eV/Å, net of any in the perfect cell, on an atom, so that state might gain up to some tenths of an eV by relaxing.", "No run was made at a negative charge, since the search stops where PBEsol shows no level of the defect's own for more electrons, so such a state isn't ruled out.", "The remaining notes are on the crystal's structure and ground state.", "The crystal lies 17 meV per atom above another structure of this formula, one from the Materials Project in space group P4_2/mnm."]}, "run_times": {"this_property": ["Our DFT code, r²SCAN DFPT permittivity and Born charges with their ground state (12 atoms, 120 k-points, further k-points of its own for the field's response): 25 s on 16 vCPUs (AMD EPYC).", "Our DFT code, RPA@r²SCAN dielectric matrix at one q-point with its ground state (12 atoms, 4 k-points, 1,278 empty bands, 150 eV screening cutoff): 41 s on 16 vCPUs (Intel Xeon).", "Our DFT code, DD-RSH-CAM single point (12 atoms, 64 k-points): 17 s on 16 vCPUs (AMD EPYC 9R45).", "Our DFT code, DD-RSH-CAM's screened stand-in single point with band energies (12 atoms, 64 k-points, bands at 2 k-points): 84 s on 16 vCPUs (Intel Xeon).", "Our DFT code, r²SCAN single point (12 atoms, 72 k-points): 7 s on 4 vCPUs (Intel Xeon Platinum 8488C).", "Our DFT code, HSE06 single point with band energies (12 atoms, 64 k-points, bands at 2 k-points): 21 s on 16 vCPUs (Intel Xeon 6975P-C).", "Our DFT code, r²SCAN single point with band energies (12 atoms, 128 k-points, bands at 4 k-points): 5 s on 4 vCPUs (AMD EPYC).", "Our DFT code, r²SCAN DFPT Γ-point phonons, permittivity and Born charges with their ground state (12 atoms, 120 k-points, further k-points of its own for the field's response): 2.6 min on 4 vCPUs (Intel Xeon 6975P-C).", "pydefect, finite-size charge corrections, 13 runs: 2 to 4 s each on 4 vCPUs, summing to 31 s.", "Its runs, timed or not, include those on the perfect crystal, and the semilocal search for the defect's structures."]}}